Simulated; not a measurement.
{"formula": "CaCo4O8", "space_group": "C2/m", "property": "orbital make-up of the electronic states", "method": {"name": "r²SCAN+U (U = 2.3 eV on Co), with Löwdin's projections of the states", "program": "our DFT code", "known_error": "In our tests on eleven compounds of Cr to Ni, VASP's U, which acts on other orbitals than our DFT code's, gave the d states 1 to 9 points more of the valence edge, in one made the lowest empty state another band's, and moved the d states' centre up by up to 0.4 eV and the anion's p down by up to 0.6 in the five where those were compared, while another choice of orbitals often changes a share by 10 to 60% of itself."}, "notes": ["Our DFT code projects the states on free atoms' orbitals, made orthogonal by Löwdin's method, and our own script averages over energy, so counts and shares are approximate.", "A shell's centre is the mean energy of the middle 80% of its filled states, over all its element's atoms, and its marks are the means around their 10% and 90% points. Its count includes its share of the bonds, so a formally empty shell has one too.", "What a shell has below the lowest energy that is counted, as in the 2s bands of N, O and F, is left out, so its count can be short.", "Energies are from the valence-band top, and states are counted down to −12 eV. A shell may have gaps between its marks, so its centre is a mean and needn't be a level. Weight in a distant band can pull a mark far out, and the centre too.", "The U lowers the filled states of the shell that it acts on and raises the empty ones, so these figures depend on its size.", "The shares of the highest filled and the lowest empty state are means over any states that are degenerate with them. Those within 0.3 eV can differ, since a flatter band nearby can outweigh that state.", "The rest of the states lies in shells that aren't named, such as most elements' outer s, or in no orbital, as between the atoms. Most metals' empty p shells aren't projected on, so their neighbours' counts and shares take in part of that weight.", "The empty d shell of Ca is projected on for the shares, and not for the counts.", "The d shell of Ca is wide enough to take in part of the neighbours' states, so its weight in the filled states can be too high.", "The remaining notes are on the crystal's structure and ground state.", "In our tests on oxides, the gap in r²SCAN with a U missed measured ones by 0.5 eV on average, and was about as often too wide as too narrow.", "r²SCAN+U can choose the wrong magnetic order, or give one to a crystal that really has none."], "caution": "The crystal's structure or ground state is in some doubt; see the notes after the results.", "structure": {"cell": {"a": 12.432, "b": 2.866, "c": 8.7, "beta": 129.83}, "sites": [["Ca", "2a", 0, 0, 0], ["Co", "4i", 0.1407, 0, 0.4677], ["Co", "4i", 0.3355, 0, 0.1786], ["O", "4i", 0.0456, 0, 0.7556], ["O", "4i", 0.299, 0, 0.9327], ["O", "4i", 0.3407, 0, 0.6614], ["O", "4i", 0.3701, 0, 0.4097]], "relaxed_in": "r²SCAN+U (U = 2.3 eV on Co)", "starting_structure": "a calculated one from the Alexandria database"}, "values": {"filled_shells": {"Co 3d": {"electrons_per_atom": 7.1, "centre_eV": -2.61, "lower_mark_eV": -5.8, "upper_mark_eV": -0.7}, "O 2p": {"electrons_per_atom": 4.9, "centre_eV": -3.6, "lower_mark_eV": -6.3, "upper_mark_eV": -0.9}}, "shares_within_0.3_eV_of_the_valence_band_top_percent": {"Co 3d": 55, "O 2p": 42, "Ca 3d": 1, "the rest": 2}, "shares_within_0.3_eV_of_the_conduction_band_bottom_percent": {"Co 3d": 51, "O 2p": 47, "the rest": 2}, "shares_of_the_highest_filled_state_percent": {"O 2p": 49, "Co 3d": 49, "the rest": 2}, "shares_of_the_lowest_empty_state_percent": {"Co 3d": 57, "O 2p": 40, "the rest": 3}}, "ground_state": {"method": "r²SCAN+U", "program": "our DFT code", "energy_above_hull_meV_per_atom": 79, "magnetic_order": "antiferromagnetic"}, "notes_on_the_results": {"notes": ["The remaining notes are on the crystal's structure and ground state.", "Another structure of this formula, one from the Materials Project in space group C2/m too but 25% larger in volume, lies 41 meV per atom below the crystal.", "The electrons with a U may settle in several states, and this is the lowest that a search found in this cell."]}, "run_times": {"this_property": ["Our DFT code, r²SCAN+U single point with density of states, 2 runs (13 atoms, 11×11×11 k-mesh, 20×20×20 k-mesh for the density of states, spin-polarised): 9.4 to 16 min each on 16 vCPUs (Intel Xeon).", "Of these, the runs added for the analysis of the shells (methods run: r²SCAN+U) used 4.3 vCPU-hours.", "Of these, the runs added for the analysis of the band edges (methods run: r²SCAN+U) used 2.5 vCPU-hours.", "A calculation may also rest on runs that weren't added for it."]}}